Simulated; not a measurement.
{"formula": "Na3Tm3TeSe8", "space_group": "R-3m", "property": "relaxed structure and formation energy", "method": {"name": "r²SCAN+rVV10", "program": "our DFT code"}, "notes": ["A learned potential took the relaxation's first steps, and DFT finished it. No distortion of lower symmetry was looked for, except any that an order of spins or orbitals brings, so the crystal may be unstable against one.", "The values with spin–orbit coupling rest on a further run, with no atom moved. All the others leave it out.", "The hull is built from a list of measured and predicted phases of these elements, in the same method. Most of those were relaxed by a learned potential and then loosely by DFT, which in a few left the potential's cell as it was.", "A label such as Se1 counts that element's sites, in the structure's order.", "Our list of phases has no other structure of this formula, so none was compared.", "Tm is calculated as trivalent, with its 4f electrons held in the core, so their moment and levels are left out. Its PAW file is pslibrary's, regenerated with an added f projector that was set by agreement with VASP.", "Holding 4f in the core leaves false steps in formation energy from one lanthanide to the next. The energy above the hull mostly cancels these steps. A frozen 4f shell overstates the lanthanides' contraction. In our r²SCAN tests against measured cells, insulators' volumes were typically 2% too large with Pr or Nd and 1 to 2% too small with Dy to Tm, against 0.5% too large with Y, La or Lu. Tm's empty 4f level may really lie below the conduction band, and narrow the gap.", "The gap in r²SCAN+rVV10 is typically 20 to 30% too narrow, by our tests.", "Its values with spin–orbit coupling are our DFT code's without it, plus the changes that VASP finds in r²SCAN, since our DFT code can't add it with our PAW files that hold 4f electrons in the core."], "structure": {"cell": {"a": 8.077, "c": 20.594}, "sites": [["Na", "9d", 0.5, 0, 0.5], ["Tm", "9e", 0.5, 0, 0], ["Te", "3a", 0, 0, 0], ["Se", "6c", 0, 0, 0.2568], ["Se", "18h", 0.1662, 0.8338, 0.0766]], "relaxed_in": "r²SCAN+rVV10", "before_relaxation": {"source": "a calculated one from the Alexandria database", "space_group": "R-3m", "cell": {"a": 8.165, "c": 21.171}, "sites": [["Na", "9d", 0.5, 0, 0.5], ["Tm", "9e", 0.5, 0, 0], ["Te", "3a", 0, 0, 0], ["Se", "6c", 0, 0, 0.2582], ["Se", "18h", 0.1656, 0.8344, 0.0749]]}}, "values": {"formation_energy_eV_per_atom": -1.581, "energy_above_hull_meV_per_atom": 14, "band_gap_eV": 1.66, "gap_is_direct": false, "least_direct_gap_eV": 1.86, "density_g_per_cm3": 5.72, "volume_Å3_per_atom": 25.86, "magnetic_order_without_4f_moments": "none", "formation_energy_with_spin_orbit_eV_per_atom": -1.573, "band_gap_with_spin_orbit_eV": 1.6, "least_direct_gap_with_spin_orbit_eV": 1.79, "dimensions_of_bonding": 3, "is_polar": false, "nearest_neighbours_Å": {"Te–Se": 2.81, "Tm–Se": 2.81, "Na–Se": 2.98}, "neighbours": {"Na": "6 Se at 2.98 Å [NaSe₆ octahedron, angles 85 to 95°]", "Tm": "6 Se (2 at 2.81 and 4 at 2.82 Å) [TmSe₆ octahedron]", "Te": "6 Se at 2.81 Å [TeSe₆ octahedron]", "Se1": "3 Tm at 2.81 Å and 3 Na at 2.98 Å", "Se2": "1 Te at 2.81 Å, 2 Tm at 2.82 Å and 2 Na at 2.98 Å"}, "lowest_mixture_of_other_formulas": [{"formula": "NaTmSe2", "space_group": "R-3m", "share_of_atoms": 0.8, "formation_energy_eV_per_atom": -1.99, "structure_is_by_analogy": true}, {"formula": "TeSe2", "space_group": "C2", "share_of_atoms": 0.2, "formation_energy_eV_per_atom": -0.014, "structure_is_from": "the Materials Project"}], "energy_above_that_mixture_meV_per_atom": 14}, "notes_on_the_results": {"notes": ["Through its 6 Se, Na shares edges with 4 Na, 4 Tm and 2 Te, and corners with 6 Tm. Through its 6 Se, Tm shares edges with 4 Na, 4 Tm and 2 Te, and corners with 6 Na. Through its 6 Se, Te shares edges with 6 Na and 6 Tm.", "The formation energy is relative to bcc Na, hcp Tm (taken without spin, though weak 5d moments would lower that metal by about 25 meV per atom in r²SCAN with 4f frozen), trigonal Te and trigonal Se.", "No moments survive from a start with parallel spins.", "The band gap is indirect, from the zone-boundary point k = (0, 0.5, 1) to the zone-boundary point k = (0.5, 0, 0.5). The least direct gap lies at the zone-boundary point k = (0.5, 0, 0.5). Here k is in the reciprocal axes of the conventional cell.", "In VASP's r²SCAN, the gap with spin–orbit coupling is 1.63 eV, against 1.68 eV without it."], "on_the_method": {"known_error": "On compounds with a large volume per atom in our tests, it missed measured formation enthalpies by 0.06 eV per atom and volumes by 1.7% on average. Its competing phases and elements may have used any of our builds. Put on one zero, their energies agreed within 0.13 meV per atom in nine of ten, but about one magnetic run in fifty ended in another state."}}, "run_times": {"relaxation_and_ground_state": ["The learned potential PET-OMat, first guess at the structure, which DFT may not use (15 atoms): 7 s on 4 vCPUs (AMD EPYC).", "Our DFT code, r²SCAN+rVV10 single point, 2 runs (15 atoms): 15 s (3×3×3 k-mesh, spin-polarised) and 27 s (100 k-points) on 4 vCPUs (Intel Xeon).", "Our DFT code, r²SCAN+rVV10 relaxation (15 atoms, 3×3×3 k-mesh, 5 steps): 22 s on 4 vCPUs (Intel Xeon).", "Our DFT code, r²SCAN+rVV10 single point with band energies, 2 runs (15 atoms, 3×3×3 k-mesh): 14 s (bands at 35 k-points) and 16 s (bands at 31 k-points) on 16 vCPUs (Intel Xeon)."]}}